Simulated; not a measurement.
{"formula": "Fr4FeSbCl12", "space_group": "P4/mmm", "property": "electric field gradients and quadrupole couplings", "method": {"name": "r²SCAN+U+rVV10 (U = 2.5 eV on Fe)", "program": "dft", "known_error": "In our tests on 74 crystals, none a known magnet or with a U, 83 quadrupole couplings lay typically 10% from the measured ones, but small ones can be far off, and in four salts with nearly degenerate d orbitals Fe's Mössbauer splittings were mostly 1.6 to 3 times too large."}, "notes": ["The gradients are for atoms at rest. Vzz is the tensor's principal value of largest size. A coupling is the size of eQVzz/h, for the isotope's tabulated quadrupole moment Q (Stone, IAEA, INDC(NDS)-0833, 2021). A site's number counts its element's sites in the structure's order.", "Spin–orbit coupling is left out, which can move the gradients at and beside Sb. In our tests it moved some heavy elements' by next to nothing, and Bi's in Bi₂Se₃ by over half.", "We haven't compared a gradient at Fr with measurement, so the known error doesn't cover it.", "The gradients are those of the magnetic state, whose order, uneven filling of the orbitals or slight distortion can give a site a gradient or an asymmetry that the structure's symmetry forbids. Where it makes a site's atoms differ, the largest is given. An NQR line leaves out the hyperfine field of that order, which would split it.", "The remaining notes are on the crystal's structure and ground state.", "Nearly all the compounds of Fr from which the hull is built are copies of like elements' compounds, so a missing competing phase is likelier than usual.", "In our tests on five chlorides and bromides, the gap in r²SCAN with a U was up to 1.5 eV too narrow.", "r²SCAN+U+rVV10 can choose the wrong magnetic order, or give one to a crystal that really has none."], "structure": {"cell": {"a": 7.353, "c": 10.319}, "sites": [["Fr", "4i", 0, 0.5, 0.2294], ["Fe", "1a", 0, 0, 0], ["Sb", "1d", 0.5, 0.5, 0.5], ["Cl", "2g", 0, 0, 0.2352], ["Cl", "2h", 0.5, 0.5, 0.2679], ["Cl", "4j", 0.2321, 0.2321, 0], ["Cl", "4k", 0.2693, 0.2693, 0.5]], "relaxed_in": "r²SCAN+U+rVV10 (U = 2.5 eV on Fe)", "starting_structure": "a guess, made by putting other elements into another crystal's structure, with its cell estimated from like compounds, by learned potentials and a fit to DFT's volumes"}, "values": {"sites": {"Fr": {"Vzz_1e21_V_per_m2": -8.25, "asymmetry": 0.37}, "Fe": {"Vzz_1e21_V_per_m2": 0.37, "asymmetry": 0.0}, "Sb": {"Vzz_1e21_V_per_m2": -0.49, "asymmetry": 0.0, "isotope": "121Sb", "quadrupole_coupling_size_MHz": 6.42, "highest_NQR_line_MHz": 1.93}, "Cl1": {"Vzz_1e21_V_per_m2": 10.2, "asymmetry": 0.0, "Vzz_axis": "along c (towards a neighbouring Fe)", "isotope": "35Cl", "quadrupole_coupling_size_MHz": 20.1, "highest_NQR_line_MHz": 10.0}, "Cl2": {"Vzz_1e21_V_per_m2": 24.2, "asymmetry": 0.0, "Vzz_axis": "along c (towards a neighbouring Sb)", "isotope": "35Cl", "quadrupole_coupling_size_MHz": 47.8, "highest_NQR_line_MHz": 23.9}, "Cl3": {"Vzz_1e21_V_per_m2": 9.88, "asymmetry": 0.02, "Vzz_axis": "at right angles to c (towards a neighbouring Fe)", "isotope": "35Cl", "quadrupole_coupling_size_MHz": 19.5, "highest_NQR_line_MHz": 9.76}, "Cl4": {"Vzz_1e21_V_per_m2": 24.0, "asymmetry": 0.02, "Vzz_axis": "at right angles to c (towards a neighbouring Sb)", "isotope": "35Cl", "quadrupole_coupling_size_MHz": 47.4, "highest_NQR_line_MHz": 23.7}}}, "ground_state": {"method": "r²SCAN+U+rVV10", "program": "dft", "energy_above_hull_meV_per_atom": 0, "magnetic_order": "antiferromagnetic"}, "notes_on_the_results": {"notes": ["By Löwdin's projections, Cl1's p orbital along the axis of Vzz holds 1.79 electrons, and the two across it 1.94 each on average; Cl2's p orbital along the axis of Vzz holds 1.51 electrons, and the two across it 1.94 each on average; Cl4's p orbital along the axis of Vzz holds 1.52 electrons, and the two across it 1.95 each on average. These counts move charge from anions to cations, so they compare only between sites with like neighbours, and to about 0.03 electron. In our tests such counts followed large changes of a gradient, but not always those of about 10%."]}, "run_times": {"this_property": ["r²SCAN+U+rVV10 single point with electric field gradients (36 atoms, 36 k-points, spin-polarised): 69 s on 16 vCPUs (Intel Xeon).", "r²SCAN+U+rVV10 single point (36 atoms, 36 k-points, spin-polarised): 45 s on 16 vCPUs (AMD EPYC).", "Together these used 30 vCPU-minutes."]}}